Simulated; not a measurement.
{"formula": "Ta2Se", "space_group": "P4/nmm", "property": "orbital make-up of the electronic states", "method": {"name": "r²SCAN+rVV10, with Löwdin's projections of the states", "program": "our DFT code", "known_error": "In our tests on 61 crystals, our DFT code and VASP agreed within 0.05 eV on a centre and 1 point on a share nine times in ten, but another choice of orbitals often changes a share by 10 to 60% of itself, and typically moves a centre by 0.1 eV, or by 0.3 for an early metal's d and 0.7 for a metal's p."}, "notes": ["Our DFT code projects the states on free atoms' orbitals, made orthogonal by Löwdin's method, and our own script averages over energy, so counts and shares are approximate.", "A shell's centre is the mean energy of the middle 80% of its filled states, over all its element's atoms, and its marks are the means around their 10% and 90% points. Its count includes its share of the bonds, so a formally empty shell has one too.", "Energies are from the Fermi level, and states are counted down to −17 eV. A shell may have gaps between its marks, so its centre is a mean and needn't be a level. Weight in a distant band can pull a mark far out, and the centre too.", "Densities of states are of both spins, and are converged to about 5%, except beside narrow peaks and in dips. Those at the Fermi level are averaged over about 0.1 eV, so beside a steep edge they take in its tail.", "The rest of the states lies in shells that aren't named, such as most elements' outer s, or in no orbital, as between the atoms. Most metals' empty p shells aren't projected on, so their neighbours' counts and shares take in part of that weight.", "These states are calculated without spin–orbit coupling, which would split Se 4p and Ta 5d."], "caution": "The crystal's structure or ground state is in some doubt; see the notes after the results.", "structure": {"origin_choice": 2, "cell": {"a": 3.367, "c": 9.984}, "sites": [["Ta", "2c", 0.25, 0.25, 0.0763], ["Ta", "2c", 0.25, 0.25, 0.7605], ["Se", "2c", 0.25, 0.25, 0.3605]], "relaxed_in": "r²SCAN+rVV10", "starting_structure": "a measured one from the Crystallography Open Database"}, "values": {"filled_shells": {"Ta 5d": {"electrons_per_atom": 4.0, "centre_eV": -2.74, "lower_mark_eV": -5.9, "upper_mark_eV": -0.8}, "Se 4p": {"electrons_per_atom": 4.4, "centre_eV": -5.16, "lower_mark_eV": -7.3, "upper_mark_eV": -2.6}}, "states_at_the_fermi_level_per_eV_per_atom": 0.62, "mean_states_per_eV_per_atom_in_ranges_from_the_fermi_level": {"−1.5 to 0 eV": 0.51, "−0.3 to 0 eV": 0.37, "0 to 0.3 eV": 0.83, "0 to 1.5 eV": 0.66}, "shares_at_the_fermi_level_percent": {"Ta 5d": 86, "Se 4p": 7, "the rest": 7}, "states_at_the_fermi_level_per_eV_per_atom_of_its_element": {"Ta 5d": 0.8, "Se 4p": 0.13}}, "ground_state": {"method": "r²SCAN+rVV10", "program": "our DFT code", "energy_above_hull_meV_per_atom": 0, "magnetic_order": "none"}, "notes_on_the_results": {"notes": ["Within 1.5 eV of the Fermi level the density of states, per eV and atom and averaged over about 0.1 eV, is highest (0.90) at −1.15 eV. It stays above half of that from −2.83 to −0.88 eV. Within 1.5 eV of the Fermi level it is lowest (0.27) at −0.60 eV.", "The remaining notes are on the crystal's structure and ground state.", "Learned potentials relaxed some other structures of this formula and put them higher, and DFT didn't calculate them, so one may still be lower."]}, "run_times": {"this_property": ["Our DFT code, r²SCAN+rVV10 single point with density of states (6 atoms, 484 k-points, 2,800-point k-mesh for the density of states): 20 s on 16 vCPUs (Intel Xeon)."]}}